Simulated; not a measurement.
{"formula": "HgZnS2", "space_group": "P-4m2", "property": "point defect", "of": {"defect": "N on S's site"}, "method": {"name": "HSE06 supercell at one k-point, with the atoms held where r²SCAN left them after a search in PBEsol, and corrected for its size", "program": "VASP 6.6.1, with our DFT code for the band gap and the permittivities, and pydefect 0.10.1 for the correction"}, "notes": ["Charges from +3 to −1 were calculated, in a supercell of 48 atoms whose images lie 10.6 Å apart. There, at one mean-value k-point, away from Γ, VASP relaxed 19 defect structures with PBEsol, and then, with r²SCAN, the best at each charge that the defect held. A relaxation stops, often at its first step in the second functional, once it is predicted to gain under 4 meV more in the first or 8 meV in the second, and that gain is counted. One that runs out of steps may have up to 50 meV left. The size correction (after Kumagai and Oba) uses a static permittivity of 11.9 to 17.4 by axis.", "Only the nearest neighbours are listed, so longer bonds may be left out."], "caution": "Some of these results are doubtful; see the notes after them.", "structure": {"cell": {"a": 3.963, "c": 5.744}, "sites": [["Hg", "1a", 0, 0, 0], ["Zn", "1c", 0.5, 0.5, 0.5], ["S", "2g", 0, 0.5, 0.28]], "relaxed_in": "r²SCAN", "starting_structure": "a calculated one from the Open Quantum Materials Database"}, "values": {"host_band_gap_eV": 1.54, "stable_charges": null, "transition_levels": [{"charges": "+3/+2", "above_valence_band_eV": null, "below_conduction_band_eV": null}, {"charges": "+2/-1", "above_valence_band_eV": null, "below_conduction_band_eV": null}]}, "ground_state": {"method": "r²SCAN", "program": "our DFT code", "energy_above_hull_meV_per_atom": 34, "magnetic_order": "none"}, "notes_on_the_results": {"notes": ["VASP then ran HSE06 on four of the defect's structures and on the perfect cell, with the atoms held. Those are the states that were stable in r²SCAN or might become so, and the hybrid hasn't tested any other charge. The valence-band top is the perfect cell's highest level, moved by r²SCAN's step from its k-point to the true top, and the gap of 1.5 eV is HSE06's by our DFT code. These values leave out spin–orbit coupling, which narrows the ground state's gap by 0.02 eV.", "The study in r²SCAN has these doubts. The closed shell at a charge of +1 came out unstable beside a stable open one, from whose structure it wasn't started. So a lower form or spin of it may have been missed, and its energy and levels aren't settled. Whether a charge more positive than 0 is stable isn't known, since that turns on an energy that this method can't give. The hybrid ran only on its structures, so a level beside a charge of +1 isn't settled here either.", "As the Fermi level rises through the gap, the defect's charge seems to go from +3 to +2, then −1. (+3/+2) isn't settled, and came out 0.20 eV above the valence-band top and 1.34 eV below the conduction-band bottom. (+2/−1) isn't settled: at a charge of 0, the search for a trapped hole found only one that has at most a quarter of its orbital on any one atom, and whose depth this method can't give. Whatever that state's energy, the charges +1 and −1 cross 0.34 eV above the valence-band top and 1.20 eV below the conduction-band bottom, so the acceptor level is at least that deep. The charge of +2 may not be stable at all, since the state at a charge of 0 may lie lower.", "Counting from the valence-band top, the study from r²SCAN's energies, in the same gap, has (+3/+2) at 0.12 eV; (+2/−1) unsettled at 0.29 eV. Not all of that study's levels are settled.", "At a charge of −1, it has 2 Zn at 1.96 Å and 2 Hg at 2.20 Å, where S had 2 Zn at 2.35 Å and 2 Hg at 2.55 Å. At a charge of +2, with one unpaired electron and 68% of the atoms' spin on one N, it has 1 S at 1.66 Å and 2 Zn at 1.97 to 2.05 Å, where S had 2 Zn at 2.35 Å and 2 Hg at 2.55 Å (of which 2 Hg are now 3.68 to 4.51 Å away), and lies 1.5 Å off the site, and one S atom has moved 0.8 Å towards the defect's site. At a charge of +3, it has 1 S at 1.61 Å and 2 Zn at 1.93 to 2.01 Å, where S had 2 Zn at 2.35 Å and 2 Hg at 2.55 Å (of which 2 Hg are now 3.59 to 4.15 Å away), and lies 1.1 Å off the site, and one S atom has moved 1.6 Å towards the defect's site, and two S have formed a bond of 2.39 Å.", "At a charge of +3, HSE06 leaves a force of 0.8 eV/Å, net of any in the perfect cell, on an atom, so that state might gain up to some tenths of an eV by relaxing.", "That near the valence-band top, and at so high a charge, (+3/+2) may not lie in the gap at all, given the error of the correction for the cell's size.", "These further numbers aren't settled. By HSE06's own states, at +3, +2, +1 and −1, (+2/−1) lies 0.40 eV above the valence-band top.", "The remaining notes are on the crystal's structure and ground state.", "Learned potentials relaxed some other structures of this formula and put them higher, and DFT didn't calculate them, so one may still be lower.", "Without spin–orbit coupling, a narrow gap in r²SCAN of a compound of Sb, Te, Hg or Tl can be too wide as well as too narrow."], "on_the_method": {"known_error": "Only two deep acceptors' levels were checked, which were 0.06 and 0.13 eV deeper than measured."}}, "run_times": {"this_property": ["Our DFT code, r²SCAN single point (4 atoms, 96 k-points): 6 s on 4 vCPUs (AMD EPYC).", "Our DFT code, HSE06 single point with band energies (4 atoms, 245 k-points, bands at 2 k-points): 23 s on 16 vCPUs (AMD EPYC).", "Our DFT code, r²SCAN single point with band energies (4 atoms, 216 k-points, bands at 4 k-points): 6 s on 4 vCPUs (AMD EPYC).", "Our DFT code, r²SCAN DFPT Γ-point phonons, permittivity and Born charges with their ground state (4 atoms, 256 k-points, 864-point k-mesh for the density and further k-points of its own for the field's response): 69 s on 4 vCPUs (AMD EPYC).", "pydefect, finite-size charge corrections, 30 runs: 1 to 5 s each on 4 vCPUs, summing to 68 s.", "Its runs, timed or not, include those on the perfect crystal, and the semilocal search for the defect's structures."]}}